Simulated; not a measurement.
{"formula": "Mg4Ir7As6", "space_group": "Im-3m", "property": "phonon-limited electrical resistivity", "method": {"name": "Harmonic phonons and their coupling to the electrons by linear response in PBEsol, with spin–orbit coupling, and then the Boltzmann equation, whose result our own script scales to the converged plasma energy", "program": "dft", "known_error": "In our tests on 16 heavy metals it gave 0.6 to 1.3 times the measured resistivities, and typically 0.85 times."}, "notes": ["The mesh of phonons stands for a supercell 14 Å wide. The electrons' smearing of 0.4 eV, with which the phonons were calculated, can hide a weak charge-density wave. For the sums over the Fermi surface, the phonons and their coupling were interpolated onto a much denser mesh.", "The wire is a square one along an edge of the cubic cell, whose walls scatter every electron diffusely. Wires in other directions may differ: in our two tests on cubic metals, they gave up to 7% more in NiAl, and about twice as much in ReO₃.", "The mean free path isn't scaled to the converged plasma energy, and its convergence with the mesh for the Fermi surface wasn't checked. With an eighth of the points on the mesh for the Fermi surface, the resistivity comes out within 1%, and the wire's differs by under 1%. The full mesh's density of states is within 3% of the converged one. The phonons' own mesh wasn't refined.", "In our tests on 19 superconductors, which were without spin–orbit coupling, λ in PBEsol missed the value inferred from experiment by a factor of 1.4 on average.", "It's in PBEsol since we don't run r²SCAN's linear response with spin–orbit coupling."], "caution": "Some of these results are doubtful; see the notes after them.", "values": {"resistivity_300K_microohm_cm": 89, "resistivity_rise_300K_percent_per_K": 0.36, "resistivity_77K_microohm_cm": 16, "resistivity_of_8nm_wire_along_best_of_three_axes_300K_microohm_cm": 110, "current_weighted_mean_free_path_300K_nm": 4.3, "drude_lifetime_300K_fs": 11, "electronic_thermal_conductivity_by_wiedemann_franz_300K_W_per_m_K": 8.3, "plasma_energy_eV": 2.2, "root_mean_square_fermi_speed_1e6_m_per_s": 0.36, "states_of_both_spins_at_fermi_level_per_eV_per_atom": 0.23, "electron_phonon_coupling_lambda": 0.36, "transport_electron_phonon_coupling": 0.37, "phonon_energy_below_which_half_of_the_transport_coupling_lies_meV": 13, "phonon_energy_below_which_half_of_the_resistivity_at_77K_lies_meV": 12}, "structure": {"cell": {"a": 8.116}, "sites": [["Mg", "8c", 0.25, 0.25, 0.25], ["Ir", "2a", 0, 0, 0], ["Ir", "12d", 0.25, 0, 0.5], ["As", "12e", 0.3145, 0, 0]], "relaxed_in": "r²SCAN", "starting_structure": "a measured one from the Crystallography Open Database"}, "ground_state": {"method": "r²SCAN", "program": "dft", "energy_above_hull_meV_per_atom": 6, "magnetic_order": "none"}, "notes_on_the_results": {"notes": ["The values aren't for the structure given, but for the one to which it relaxes again in PBEsol without spin–orbit coupling, where its volume is 1.0% smaller.", "The density of states is averaged over much less than 0.1 eV, and a mean over that range differs from it.", "In μΩ cm, the resistivity is 1207 times the transport coupling, λ_tr, over the square of the plasma energy in eV, times 0.97 for how fully 300 K excites the phonons, and times 1.03 for the rest: the current favours the states that scatter least, and the bands change within kT of the Fermi level. The rise with temperature and the value at 77 K are by Ziman's formula, which at 77 K lay 10 to 80% above the full Boltzmann equation in our tests."]}, "run_times": {"this_property": ["PBEsol single point, 2 runs (17 atoms): 8 s (32 k-points) and 14 s (7×7×7 k-mesh) on 4 vCPUs (AMD EPYC).", "PBEsol relaxation (17 atoms, 6×6×6 k-mesh, 5 steps): 21 s on 4 vCPUs (AMD EPYC).", "PBEsol+SOC DFPT electron–phonon coupling with its ground state, Boltzmann resistivity and Eliashberg equations (17 atoms, 4×4×4 k-mesh, 2×2×2 q-mesh, 12×12×12 fine k- and q-mesh): 79 min on 60 vCPUs (Intel Xeon).", "Together these used 80 vCPU-hours."]}}